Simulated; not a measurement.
{"formula": "AcBrClF", "space_group": "R3m", "property": "electric field gradients and quadrupole couplings", "method": {"name": "r²SCAN+rVV10", "program": "dft", "known_error": "In our tests on 74 crystals, 83 quadrupole couplings of various elements lay typically 10% from the measured ones, and within 25% four times in five, though small ones can be far off."}, "notes": ["The gradients are for atoms at rest. Vzz is the tensor's principal value of largest size. A coupling is the size of eQVzz/h, for the isotope's tabulated quadrupole moment Q (Stone, IAEA, INDC(NDS)-0833, 2021).", "We haven't compared a gradient at Ac with measurement, so the known error doesn't cover it.", "The values leave out spin–orbit coupling.", "The remaining notes are on the crystal's structure and ground state.", "The gap of a halide in r²SCAN+rVV10 is typically 25 to 35% too narrow, by our tests."], "structure": {"cell": {"a": 4.347, "c": 19.755}, "sites": [["Ac", "3a", 0, 0, 0], ["Br", "3a", 0, 0, 0.231], ["Cl", "3a", 0, 0, 0.4215], ["F", "3a", 0, 0, 0.6664]], "relaxed_in": "r²SCAN+rVV10", "starting_structure": "a calculated one from the Alexandria database"}, "values": {"sites": {"Ac": {"Vzz_1e21_V_per_m2": 37.6, "asymmetry": 0.0}, "Br": {"Vzz_1e21_V_per_m2": 0.98, "asymmetry": 0.0, "isotope": "79Br", "quadrupole_coupling_size_MHz": 7.31, "highest_NQR_line_MHz": 3.66}, "Cl": {"Vzz_1e21_V_per_m2": -0.64, "asymmetry": 0.0, "Vzz_axis": "along c", "isotope": "35Cl", "quadrupole_coupling_size_MHz": 1.27, "highest_NQR_line_MHz": 0.635}, "F": {"Vzz_1e21_V_per_m2": -3.75, "asymmetry": 0.0}}}, "ground_state": {"method": "r²SCAN+rVV10", "program": "dft", "energy_above_hull_meV_per_atom": 30, "magnetic_order": "none"}, "notes_on_the_results": {"notes": ["By Löwdin's projections, Cl's p orbital along the axis of Vzz holds 1.80 electrons, and the two across it 1.79 each on average. These counts move charge from anions to cations, so they compare only between sites with like neighbours, and to about 0.03 electron. In our tests an imbalance of under 0.2 electron followed the gradient poorly."]}, "run_times": {"this_property": ["r²SCAN+rVV10 single point with electric field gradients (4 atoms, 392 k-points): 10 s on 4 vCPUs (AMD EPYC).", "r²SCAN+rVV10 single point (4 atoms, 392 k-points): 15 s on 4 vCPUs (AMD EPYC).", "Together these used 1.7 vCPU-minutes."]}}